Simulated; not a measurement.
{"formula": "Sr2RhAg", "space_group": "P2_1/m", "property": "orbital make-up of the electronic states", "method": {"name": "r²SCAN, with Löwdin's projections of the states", "program": "our DFT code", "known_error": "In our tests on 61 crystals, our DFT code and VASP agreed within 0.05 eV on a centre and 1 point on a share nine times in ten, but another choice of orbitals often changes a share by 10 to 60% of itself, and typically moves a centre by 0.1 eV, or by 0.3 for an early metal's d and 0.7 for a metal's p."}, "notes": ["Our DFT code projects the states on free atoms' orbitals, made orthogonal by Löwdin's method, and our own script averages over energy, so counts and shares are approximate.", "A shell's centre is the mean energy of the middle 80% of its filled states, over all its element's atoms, and its marks are the means around their 10% and 90% points. Its count includes its share of the bonds, so a formally empty shell has one too.", "Energies are from the Fermi level, and states are counted down to −12 eV. A shell may have gaps between its marks, so its centre is a mean and needn't be a level. Weight in a distant band can pull a mark far out, and the centre too.", "Densities of states are of both spins, and are converged to about 5%, except beside narrow peaks and in dips. Those at the Fermi level are averaged over about 0.1 eV, so beside a steep edge they take in its tail.", "The rest of the states lies in shells that aren't named, such as most elements' outer s, or in no orbital, as between the atoms. Most metals' empty p shells aren't projected on, so their neighbours' counts and shares take in part of that weight.", "The empty d shell of Sr is projected on for the shares, and not for the counts.", "The d shell of Sr is wide enough to take in part of the neighbours' states, so its weight at the Fermi level can be too high."], "values": {"filled_shells": {"Rh 4d": {"electrons_per_atom": 9.0, "centre_eV": -1.15, "lower_mark_eV": -2.0, "upper_mark_eV": -0.7}, "Ag 4d": {"electrons_per_atom": 9.9, "centre_eV": -4.83, "lower_mark_eV": -5.0, "upper_mark_eV": -4.6}}, "states_at_the_fermi_level_per_eV_per_atom": 0.32, "mean_states_per_eV_per_atom_in_ranges_from_the_fermi_level": {"−1.5 to 0 eV": 1.66, "−0.3 to 0 eV": 0.46, "0 to 0.3 eV": 0.28, "0 to 1.5 eV": 0.46}, "shares_at_the_fermi_level_percent": {"Sr 4d": 36, "Rh 4d": 32, "Ag 4d": 2, "the rest": 30}, "states_at_the_fermi_level_per_eV_per_atom_of_its_element": {"Sr 4d": 0.23, "Rh 4d": 0.4, "Ag 4d": 0.027}}, "structure": {"cell": {"a": 6.181, "b": 4.478, "c": 8.652, "beta": 110.61}, "sites": [["Sr", "2e", 0.192, 0.25, 0.4211], ["Sr", "2e", 0.7252, 0.25, 0.9392], ["Rh", "2e", 0.1537, 0.25, 0.7814], ["Ag", "2e", 0.6396, 0.25, 0.2831]], "relaxed_in": "r²SCAN", "starting_structure": "a calculated one from the Alexandria database"}, "ground_state": {"method": "r²SCAN", "program": "our DFT code", "energy_above_hull_meV_per_atom": 28, "magnetic_order": "none"}, "notes_on_the_results": {"notes": ["Within 1.5 eV of the Fermi level the density of states, per eV and atom and averaged over about 0.1 eV, is highest (4.76) at −1.10 eV. It stays above half of that from −1.28 to −0.93 eV. Within 1.5 eV of the Fermi level it is lowest (0.26) at +0.05 eV."]}, "run_times": {"this_property": ["Our DFT code, r²SCAN single point with density of states, 2 runs (8 atoms, 240 k-points, 1,440-point k-mesh for the density of states): 35 s each on 16 vCPUs (AMD EPYC).", "Of these, the runs added for the analysis of the shells (methods run: r²SCAN) used 9.3 vCPU-minutes.", "Of these, the runs added for the analysis of the Fermi level (methods run: r²SCAN) used 9.3 vCPU-minutes.", "A calculation may also rest on runs that weren't added for it."]}}